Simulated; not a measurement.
{"formula": "RbPdPaTe3", "space_group": "Cmcm", "property": "magnetic ground state among collinear orders", "method": {"name": "r²SCAN+rVV10", "program": "dft", "known_error": "On compounds of Ce, Yb and the actinides in our tests, it told rightly whether a magnet has a net moment or is an antiferromagnet in 29 of 41, and gave moments to 30 of 43 that have no magnetic order. Its competing phases and elements may have used any of our builds. Put on one zero, their energies agreed within 0.13 meV per atom in nine of ten, but about one magnetic run in fifty ended in another state."}, "notes": ["The values leave out spin–orbit coupling.", "Few compounds of Pa have been made, so a missing competing phase is likelier than usual.", "The ground state's two gaps alone don't show whether spin–orbit coupling has inverted the bands.", "Without spin–orbit coupling, a narrow gap in r²SCAN+rVV10 of a compound of Sb, Te, Hg or Tl can be too wide as well as too narrow.", "With spin–orbit coupling a gap in r²SCAN+rVV10 is usually too narrow, unless the bands are inverted, so it needn't be nearer the real one than the gap without."], "values": {"magnetic_order": "none", "kind_of_order_is_decided_in_this_method": true, "net_moment_μB_per_formula_unit": 0.0}, "structure": {"cell": {"a": 4.317, "b": 16.02, "c": 11.091}, "sites": [["Rb", "4c", 0, 0.2506, 0.25], ["Pd", "4c", 0, 0.5315, 0.25], ["Pa", "4a", 0, 0, 0], ["Te", "4c", 0, 0.931, 0.25], ["Te", "8f", 0, 0.3711, 0.5524]], "relaxed_in": "r²SCAN+rVV10", "starting_structure": "a calculated one from the Alexandria database"}, "ground_state": {"method": "r²SCAN+rVV10", "program": "dft", "energy_above_hull_meV_per_atom": 0}, "notes_on_the_results": {"notes": ["No moments survive from a start with parallel spins."]}}